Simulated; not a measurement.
{"formula": "Gd3AlO", "space_group": "Pm-3m", "property": "Raman spectrum", "method": {"name": "harmonic modes at Γ, from force constants by displacements in r²SCAN", "program": "The DFT code, with our own scripts for the modes and their symmetries", "known_error": "In our tests on 8 metals, half of 23 measured Raman lines were met within 2.1%, but three were 13 to 15% off."}, "notes": ["The magnetic order has less symmetry than the atoms, and the modes are averaged over its domains, so any splitting that it causes is left out.", "Scattering by magnons is left out.", "The k-points can move a metal's low modes far: in our tests a denser mesh raised one by half in one metal, and made a large imaginary one real in another.", "The remaining notes are on the crystal's structure and ground state.", "r²SCAN can choose the wrong magnetic order in a metal."], "caution": "The crystal's structure or ground state is in some doubt; see the notes after the results.", "structure": {"cell": {"a": 4.781}, "sites": [["Gd", "3c", 0, 0.5, 0.5], ["Al", "1a", 0, 0, 0], ["O", "1b", 0.5, 0.5, 0.5]], "relaxed_in": "r²SCAN", "starting_structure": "a calculated one, made by putting other elements into a structure from the Materials Project or the Crystallography Open Database and relaxing it with the learned potential PET-OMat"}, "values": {"lines_allowed_by_symmetry": 0, "strongest_line_cm-1": null, "strongest_line_percent_of_area": null, "strongest_line_efficiency_1e-9_per_cm_per_sr": 0, "total_efficiency_1e-9_per_cm_per_sr": 0, "lines": [], "optical_modes_by_where_symmetry_allows_them": {"infrared": "3T1u", "neither Raman nor infrared": "T2u"}}, "ground_state": {"method": "r²SCAN", "program": "dft", "energy_above_hull_meV_per_atom": 20, "magnetic_order": "antiferromagnetic"}, "notes_on_the_results": {"notes": ["There is no first-order Raman line. Weaker scattering by pairs of phonons isn't calculated.", "A separate calculation of its harmonic spectrum, by frozen waves, found no imaginary mode at its own wavevectors.", "The remaining notes are on the crystal's structure and ground state.", "In its magnetic order, a distortion strains the crystal by up to 0.9%, which is averaged out in the structure that is given."]}, "run_times": {"this_property": ["r²SCAN finite-difference Γ-point phonons with their ground state (10 atoms, 432 k-points, spin-polarised): 15 min on 16 vCPUs (Intel Xeon)."]}}